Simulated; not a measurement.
{"formula": "Hf6InN", "space_group": "R-3", "property": "relaxed structure and formation energy", "method": {"name": "r²SCAN", "program": "dft", "known_error": "On alloys and other crystals with few anions or none in our tests, it missed measured formation enthalpies by 0.05 eV per atom and volumes by 1.5% on average. Its competing phases and elements may have used one too. Put on one zero, their energies agreed within 0.13 meV per atom in nine of ten, but about one magnetic run in fifty ended in another state."}, "notes": ["A learned potential took the relaxation's first steps, and DFT finished it. No distortion of lower symmetry was looked for, except any that an order of spins or orbitals brings, so the crystal may be unstable against one.", "The values with spin–orbit coupling rest on a further run, with no atom moved. All the others leave it out.", "The hull is built from a list of measured and predicted phases of these elements, in the same method. Most of those were relaxed by a learned potential and then loosely by DFT, which in a few left the potential's cell as it was.", "In our tests the cohesive energies of 22 transition metals missed by 0.4 eV per atom on average, and a compound carries its elements' errors in proportion.", "The states at the Fermi level are averaged over about 0.1 eV.", "The formation energy is relative to hcp Hf, tetragonal In and N₂ molecules.", "Our list of phases has no other structure of this formula, so none was compared."], "values": {"formation_energy_eV_per_atom": -0.552, "energy_above_hull_meV_per_atom": 67, "cohesive_energy_eV_per_atom": 6.22, "band_gap_eV": 0.0, "states_at_fermi_level_per_eV_per_atom": 0.74, "unenhanced_sommerfeld_coefficient_mJ_per_K2_per_mol_of_atoms": 1.75, "density_g_per_cm3": 12.68, "volume_Å3_per_atom": 19.64, "magnetic_order": "none", "formation_energy_with_spin_orbit_eV_per_atom": -0.553, "band_gap_with_spin_orbit_eV": 0.0, "states_at_fermi_level_with_spin_orbit_per_eV_per_atom": 0.75, "dimensions_of_bonding": 3, "is_polar": false, "nearest_neighbours_Å": {"Hf–N": 2.23, "Hf–In": 3.1}, "neighbours": {"Hf": "1 N at 2.23 Å, 10 Hf at 3.04 to 3.56 Å and 2 In at 3.10 and 3.19 Å", "In": "12 Hf (6 at 3.10 and 6 at 3.19 Å) [cuboctahedron]", "N": "6 Hf at 2.23 Å [NHf₆ octahedron, angles 87 to 93°]"}, "lowest_mixture_of_other_formulas": [{"formula": "Hf3In", "space_group": "I4/mmm", "share_of_atoms": 0.5, "formation_energy_eV_per_atom": -0.185, "structure_is_by_analogy": true}, {"formula": "Hf3N", "space_group": "P6_322", "share_of_atoms": 0.5, "formation_energy_eV_per_atom": -1.051, "structure_is_from": "Alexandria"}], "energy_above_that_mixture_meV_per_atom": 67}, "structure": {"cell": {"a": 8.468, "c": 7.592}, "sites": [["Hf", "18f", 0.0723, 0.2483, 0.6601], ["In", "3a", 0, 0, 0], ["N", "3b", 0, 0, 0.5]], "relaxed_in": "r²SCAN", "before_relaxation": {"source": "a calculated one from the Alexandria database", "space_group": "R-3", "cell": {"a": 8.484, "c": 7.644}, "sites": [["Hf", "18f", 0.0676, 0.2464, 0.6608], ["In", "3a", 0, 0, 0], ["N", "3b", 0, 0, 0.5]]}}, "notes_on_the_results": {"notes": ["No lower state came from starting with parallel or opposed spins."]}, "run_times": {"relaxation_and_ground_state": ["The learned potential PET-MAD, first guess at the structure, which DFT may not use (8 atoms): 13 s on 4 vCPUs (Intel Xeon).", "r²SCAN single point, 7 runs (8 atoms): from 13 s (250 k-points, light settings) to 36 s (250 k-points, spin-polarised, light settings) on 4 vCPUs (AMD EPYC), summing to 2.7 min.", "r²SCAN single point, 4 runs (spin-polarised, light settings): from 12 s (16 atoms, 5×5×5 k-mesh) to 34 s (8 atoms, 250 k-points) on 16 vCPUs, summing to 93 s.", "r²SCAN relaxation (8 atoms, 275 k-points, 6 steps): 13 s on 16 vCPUs (AMD EPYC).", "r²SCAN single point with band energies (8 atoms, 7×7×7 k-mesh, bands at 244 k-points): 14 s on 16 vCPUs (AMD EPYC).", "r²SCAN single point with density of states (8 atoms, 128 k-points, 1,024-point k-mesh for the density of states): 9 s on 16 vCPUs (AMD EPYC).", "r²SCAN+SOC single point with density of states (8 atoms, 128 k-points, 1,024-point k-mesh for the density of states): 32 s on 16 vCPUs (AMD EPYC).", "Together these used 55 vCPU-minutes."]}}